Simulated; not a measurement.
{"formula": "Sc3Sb2Te", "space_group": "P6_3/mmc", "property": "electric field gradients and quadrupole couplings", "method": {"name": "r²SCAN+rVV10", "program": "our DFT code", "known_error": "In our tests on 74 crystals, 83 quadrupole couplings of various elements lay typically 10% from the measured ones, and within 25% four times in five, though small ones can be far off."}, "notes": ["The gradients are for atoms at rest. Vzz is the tensor's principal value of largest size. A coupling is the size of eQVzz/h, for the isotope's tabulated quadrupole moment Q (Stone, IAEA, INDC(NDS)-0833, 2021). A site's number counts its element's sites in the structure's order.", "Spin–orbit coupling is left out, which can move the gradients at and beside Sb and Te. In our tests it moved some heavy elements' by next to nothing, and Bi's in Bi₂Se₃ by over half."], "caution": "Some of these results are doubtful; see the notes after them.", "values": {"sites": {"Sc1": {"Vzz_1e21_V_per_m2": 0.03}, "Sc2": {"Vzz_1e21_V_per_m2": -0.37, "asymmetry": 0.0, "isotope": "45Sc", "quadrupole_coupling_size_MHz": 1.95, "highest_NQR_line_MHz": 0.418}, "Sb": {"Vzz_1e21_V_per_m2": 2.55, "asymmetry": 0.0, "Vzz_axis": "along c", "isotope": "121Sb", "quadrupole_coupling_size_MHz": 33.4, "highest_NQR_line_MHz": 10.0}, "Te": {"Vzz_1e21_V_per_m2": -1.77, "asymmetry": 0.0}}}, "structure": {"cell": {"a": 4.152, "c": 20.275}, "sites": [["Sc", "2a", 0, 0, 0], ["Sc", "4f", "1/3", "2/3", 0.16], ["Sb", "4f", "1/3", "2/3", 0.5824], ["Te", "2b", 0, 0, 0.25]], "relaxed_in": "r²SCAN+rVV10", "starting_structure": "a guess, made by putting other elements into another crystal's structure, and relaxing or resizing it with learned potentials"}, "ground_state": {"method": "r²SCAN+rVV10", "program": "our DFT code", "energy_above_hull_meV_per_atom": 0, "magnetic_order": "none"}, "notes_on_the_results": {"notes": ["By Löwdin's projections, Sb's p orbital along the axis of Vzz holds 1.36 electrons, and the two across it 1.37 each on average. These counts move charge from anions to cations, so they compare only between sites with like neighbours, and to about 0.03 electron. In our tests an imbalance of under 0.2 electron followed the gradient poorly.", "At Sc1, Sc2 and Te, a coarser mesh of k-points may change the gradient by up to a quarter, or by 0.04 × 10²¹ V/m² where it is small.", "At Sc1 the asymmetry comes out as 0.00, and 45Sc's coupling and highest NQR line as 0.174 and 0.037 MHz. Only Vzz is given as a value, and it shows only that the gradient is near zero, since in a metal so small a one may be mostly the k-mesh's noise.", "The remaining notes are on the crystal's structure and ground state.", "An estimate puts this formula's other structure higher. It rests on a stored DFT result in VASP's r²SCAN, shifted by a fit to the scale of our DFT code's r²SCAN+rVV10. Only the shift depends on a structure that a learned potential relaxed."]}, "run_times": {"this_property": ["Our DFT code, r²SCAN+rVV10 single point with electric field gradients, 2 runs (12 atoms): 11 s (432 k-points) and 13 s (900 k-points) on 16 vCPUs (AMD EPYC).", "Our DFT code, r²SCAN+rVV10 single point (12 atoms, 432 k-points): 14 s on 16 vCPUs (AMD EPYC).", "Together these used 10 vCPU-minutes."]}}